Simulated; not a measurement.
{"formula": "Hg2Ni2OF6", "space_group": "Fd-3m", "property": "orbital make-up of the electronic states", "method": {"name": "r²SCAN+U (U = 2.4 eV on Ni), with Löwdin's projections of the states", "program": "our DFT code", "known_error": "In our tests on eleven compounds of Cr to Ni, VASP's U, which acts on other orbitals than our DFT code's, gave the d states 1 to 9 points more of the valence edge, in one made the lowest empty state another band's, and moved the d states' centre up by up to 0.4 eV and the anion's p down by up to 0.6 in the five where those were compared, while another choice of orbitals often changes a share by 10 to 60% of itself."}, "notes": ["Our DFT code projects the states on free atoms' orbitals, made orthogonal by Löwdin's method, and our own script averages over energy, so counts and shares are approximate.", "A shell's centre is the mean energy of the middle 80% of its filled states, over all its element's atoms, and its marks are the means around their 10% and 90% points. Its count includes its share of the bonds, so a formally empty shell has one too.", "What a shell has below the lowest energy that is counted, as in the 2s bands of N, O and F, is left out, so its count can be short.", "Energies are from the valence-band top, and states are counted down to −12 eV, or −17 for Hg 5d. A shell may have gaps between its marks, so its centre is a mean and needn't be a level. Weight in a distant band can pull a mark far out, and the centre too.", "The U lowers the filled states of the shell that it acts on and raises the empty ones, so these figures depend on its size.", "The shares of the highest filled and the lowest empty state are means over any states that are degenerate with them. Those within 0.3 eV can differ, since a flatter band nearby can outweigh that state.", "These states are calculated without spin–orbit coupling, which would split Hg 5d.", "The remaining notes are on the crystal's structure and ground state.", "In our tests on five chlorides and bromides, the gap in r²SCAN with a U was up to 1.5 eV too narrow. We have tested no fluoride, whose gap may be several eV too narrow.", "With spin–orbit coupling a gap in r²SCAN+U is usually too narrow, so it needn't be nearer the real one than the gap without.", "r²SCAN+U can choose the wrong magnetic order, or give one to a crystal that really has none."], "caution": "Some of these results are doubtful; see the notes after them.", "values": {"filled_shells": {"Hg 5d": {"electrons_per_atom": 9.9, "centre_eV": -4.65, "lower_mark_eV": -5.9, "upper_mark_eV": -2.5}, "Ni 3d": {"electrons_per_atom": 8.1, "centre_eV": -1.95, "lower_mark_eV": -5.2, "upper_mark_eV": -0.5}, "O 2p": {"electrons_per_atom": 5.1, "centre_eV": -2.69, "lower_mark_eV": -6.1, "upper_mark_eV": -0.6}, "F 2p": {"electrons_per_atom": 5.7, "centre_eV": -3.67, "lower_mark_eV": -5.7, "upper_mark_eV": -1.3}}, "shares_within_0.3_eV_of_the_valence_band_top_percent": {"Ni 3d": 39, "F 2p": 29, "O 2p": 18, "Hg 5d": 11, "the rest": 3}, "shares_within_0.3_eV_of_the_conduction_band_bottom_percent": {"F 2p": 10, "Ni 3d": 2, "O 2p": 2, "Hg 5d": 1, "the rest": 85}, "shares_of_the_highest_filled_state_percent": {"Ni 3d": 40, "F 2p": 30, "O 2p": 17, "Hg 5d": 10, "the rest": 3}, "shares_of_the_lowest_empty_state_percent": {"F 2p": 8, "Ni 3d": 3, "Hg 5d": 1, "the rest": 88}}, "structure": {"origin_choice": 2, "cell": {"a": 10.363}, "sites": [["Hg", "16c", 0, 0, 0], ["Ni", "16d", 0.5, 0.5, 0.5], ["O", "8a", 0.125, 0.125, 0.125], ["F", "48f", 0.426, 0.125, 0.125]], "relaxed_in": "r²SCAN+U (U = 2.4 eV on Ni)", "starting_structure": "a measured one from the Crystallography Open Database"}, "ground_state": {"method": "r²SCAN+U", "program": "our DFT code", "energy_above_hull_meV_per_atom": 0, "magnetic_order": "antiferromagnetic"}, "notes_on_the_results": {"notes": ["The rest of the states lies in shells that aren't named, such as most elements' outer s, or in no orbital, as between the atoms. At the conduction-band bottom it is so large that the named shells are a poor description. Most metals' empty p shells aren't projected on, so their neighbours' counts and shares take in part of that weight."]}, "run_times": {"this_property": ["Our DFT code, r²SCAN+U single point with density of states (22 atoms, 5×5×5 k-mesh, 10×10×10 k-mesh for the density of states, spin-polarised): 2.5 min on 16 vCPUs (AMD EPYC)."]}}